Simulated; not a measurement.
{"formula": "Tl3Zn2VF9", "space_group": "P-3m1", "property": "magnetocrystalline anisotropy and orbital moments", "method": {"name": "r²SCAN with spin–orbit coupling, in the projected form, by second variation", "program": "dft", "known_error": "On insulators with first-row d³ or high-spin d⁵ ions in our tests, it missed the measured anisotropy by up to 0.35 meV per magnetic atom. On eight of those in the DFT code, second variation missed by up to 0.13 meV, which was half of that crystal's measured value, and gave the wrong sign for one with a tiny anisotropy. r²SCAN has no unique form for spins that can tilt. On 60 random magnets with small cells, in the DFT code but with older PAW data and coarser k-meshes, the spin–orbit part in its multicollinear form, which we trust less, differed from the projected form's by a median of 21%, and had the other sign for 6. In the projected form, second variation came within 10% of self-consistent runs for 56 of the 58 of those that had both."}, "notes": ["These values belong to the calculated collinear order, which may well not be the real one, and another order would have others.", "With so heavy an element, second variation can be a third off a self-consistent result.", "The anisotropy is for 0 K, and includes the dipolar energy. We haven't tested the orbital moments against measurements.", "The remaining notes are on the crystal's structure and ground state.", "In our tests on five chlorides and bromides, the gap in r²SCAN with a U was up to 1.5 eV too narrow. We have tested no fluoride, whose gap may be several eV too narrow.", "With spin–orbit coupling a gap in r²SCAN+U is usually too narrow, so it needn't be nearer the real one than the gap without.", "r²SCAN+U can choose the wrong magnetic order, or give one to a crystal that really has none."], "caution": "Some of these results are doubtful; see the notes after them.", "values": {"anisotropy_constant_MJ_per_m3": -0.0025, "anisotropy_energy_meV_per_magnetic_atom": -0.0034, "easy_plane_at_right_angles_to": "c", "direction_is_clear_of_the_known_error": false, "spin_magnetisation_T": 0.16, "orbital_moments_μB": {"spins along c": {"V": -0.021}, "spins along a": {"V": -0.021}}}, "structure": {"cell": {"a": 5.86, "c": 7.18}, "sites": [["Tl", "1a", 0, 0, 0], ["Tl", "2d", "1/3", "2/3", 0.3327], ["Zn", "2d", "1/3", "2/3", 0.8361], ["V", "1b", 0, 0, 0.5], ["F", "3e", 0.5, 0, 0], ["F", "6i", 0.1692, 0.8308, 0.6704]], "relaxed_in": "r²SCAN+U (U = 1 eV on V)", "starting_structure": "a calculated one from the Alexandria database"}, "ground_state": {"method": "r²SCAN+U", "program": "dft", "energy_above_hull_meV_per_atom": 1, "magnetic_order": "ferromagnetic", "kind_of_order_is_decided_in_this_method": false}, "notes_on_the_results": {"notes": ["Spin–orbit coupling is added to the collinear state by second variation. In r²SCAN the spin moments within atomic spheres are V 2.28 μB. This calculation leaves out the U, so its moments and gap differ from the ground state's. Without spin–orbit coupling, and on a rough k-mesh, the gap is about 1.1 eV.", "The spins come out lying in the plane at right angles to c. Along c they cost 0.0034 meV per magnetic atom more, so K = −0.0025 MJ/m³. K is less than semilocal functionals usually miss by in an insulator, so which direction is easier isn't settled.", "In meV per magnetic atom, the energy along a less that along c is made of +0.0021 from spin–orbit coupling in second variation and −0.0055 from the dipolar fields between the atoms (without a sample's shape). Half the change in each element's spin–orbit energy is Tl +0.0033, Zn +0.0000, V −0.0008, F −0.0002. That splits what two elements cause together equally between them, and would add up to the first part if second order were exact.", "Orbital moments are means over a site's atoms, projected on orthogonalised (Löwdin) atomic orbitals, in second variation, and positive where parallel to the atom's spin.", "The anisotropy field 2|K|/M would be 0.0386 T, but no field, magnetic hardness or energy product is given as a value, since K's sign isn't settled.", "The dipolar part is summed over the spin density of the run without spin–orbit coupling. It leaves out each atom's field on itself, taking an atom to be all the points that lie nearest to it. With touching spheres as the atoms, it would be −0.0058 meV per magnetic atom, in place of −0.0055.", "In its projected form, r²SCAN sees the spin density only along the direction that is being tested, so a tilt of the spins away from that direction has no exchange field.", "The finest k-mesh has 512 points, with a smearing of 0.05 eV. The directions are compared by their free energies at that smearing. The PAW data and the cutoff, of 627 eV, are the defaults of the DFT code.", "The remaining notes are on the crystal's structure and ground state.", "The magnetic order is undecided, since the lowest states are too close to rank with confidence."]}, "run_times": {"this_property": ["r²SCAN single point (15 atoms, 4×4×4 k-mesh, spin-polarised): 33 s on 4 vCPUs (Intel Xeon).", "NumPy and SciPy, dipolar sum over the spin density: 22 s on 4 vCPUs (Intel Xeon).", "r²SCAN single point with force-theorem magnetic anisotropy, continued from the converged state (15 atoms, 4×4×4 k-mesh, 8×8×8 k-mesh for the non-self-consistent bands, spin-polarised): 3.9 min on 4 vCPUs (Intel Xeon).", "Together these used 19 vCPU-minutes."]}}